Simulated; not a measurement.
{"formula": "BiSnSe2I", "space_group": "P2_1/m", "property": "relaxed structure and formation energy", "method": {"name": "r²SCAN+rVV10", "program": "dft", "known_error": "On layered crystals in our tests, it missed measured formation enthalpies by 0.08 eV per atom and volumes by 1.9% on average. Its competing phases and elements may have used any of our builds. Put on one zero, their energies agreed within 0.13 meV per atom in nine of ten, but about one magnetic run in fifty ended in another state."}, "notes": ["A learned potential took the relaxation's first steps, and DFT finished it. No distortion of lower symmetry was looked for, except any that an order of spins or orbitals brings, so the crystal may be unstable against one.", "The values with spin–orbit coupling rest on a further run, with no atom moved. All the others leave it out. In our tests on four compounds of Pb, formation energies lay 0.12 eV per atom below measured enthalpies on average without the coupling, and 0.03 below with it.", "The hull is built from a list of measured and predicted phases of these elements, in the same method. Most of those were relaxed by a learned potential and then loosely by DFT, which in a few left the potential's cell as it was.", "Without spin–orbit coupling, which lowers free atoms of Tl, Pb, Bi and Po, the cohesive energy is too high.", "A label such as Se1 counts that element's sites, in the structure's order.", "Our list of phases has no other structure of this formula, so none was compared.", "Without spin–orbit coupling, the gap in r²SCAN+rVV10 of a compound of Pb, Bi or Po can be far wider than the real one, as it is in PbTe and Bi₂Te₃.", "With spin–orbit coupling a gap in r²SCAN+rVV10 is usually too narrow, so it needn't be nearer the real one than the gap without."], "caution": "Some of these results are doubtful; see the notes after them.", "structure": {"cell": {"a": 9.086, "b": 4.126, "c": 10.384, "beta": 105.73}, "sites": [["Bi", "2e", 0.0556, 0.25, 0.1749], ["Sn", "2e", 0.5236, 0.25, 0.6881], ["Se", "2e", 0.3316, 0.25, 0.4057], ["Se", "2e", 0.796, 0.25, 0.937], ["I", "2e", 0.1037, 0.25, 0.6803]], "relaxed_in": "r²SCAN+rVV10", "before_relaxation": {"source": "a calculated one from the Alexandria database", "space_group": "P2_1/m", "cell": {"a": 8.938, "b": 4.216, "c": 11.773, "beta": 111.03}, "sites": [["Bi", "2e", 0.0385, 0.25, 0.1615], ["Sn", "2e", 0.5295, 0.25, 0.6654], ["Se", "2e", 0.3112, 0.25, 0.4001], ["Se", "2e", 0.7932, 0.25, 0.9131], ["I", "2e", 0.1534, 0.25, 0.7422]]}}, "values": {"formation_energy_eV_per_atom": -0.398, "energy_above_hull_meV_per_atom": 89, "cohesive_energy_eV_per_atom": 2.97, "band_gap_eV": 1.4, "gap_is_direct": false, "least_direct_gap_eV": 1.57, "density_g_per_cm3": 5.43, "volume_Å3_per_atom": 37.47, "magnetic_order": "none", "formation_energy_with_spin_orbit_eV_per_atom": -0.335, "band_gap_with_spin_orbit_eV": 1.02, "least_direct_gap_with_spin_orbit_eV": 1.16, "dimensions_of_bonding": 2, "is_polar": false, "nearest_neighbours_Å": {"Sn–Se": 2.76, "Bi–Se": 2.88, "Bi–I": 3.13}, "neighbours": {"Bi": "4 Se (2 at 2.88, 1 at 2.92 and 1 at 2.96 Å) and 2 I at 3.13 Å [BiSe₄I₂ octahedron, angles 82 to 93°]", "Sn": "4 Se (2 at 2.76, 1 at 2.98 and 1 at 3.06 Å) [SnSe₄, all to one side, with angles of 82, 87, 97 and 163°]", "Se1": "3 Sn (2 at 2.76 and 1 at 2.98 Å) and 1 Bi at 2.96 Å", "Se2": "3 Bi (2 at 2.88 and 1 at 2.92 Å) and 1 Sn at 3.06 Å", "I": "2 Bi at 3.13 Å (82° apart)"}, "lowest_mixture_of_other_formulas": [{"formula": "BiSeI", "space_group": "Pnma", "share_of_atoms": 0.6, "formation_energy_eV_per_atom": -0.492, "structure_is_from": "the Materials Project"}, {"formula": "SnSe", "space_group": "Pnma", "share_of_atoms": 0.4, "formation_energy_eV_per_atom": -0.478, "structure_is_from": "the Materials Project"}], "energy_above_that_mixture_meV_per_atom": 89}, "notes_on_the_results": {"notes": ["The crystal's relaxation moved far from the starting structure.", "Through its 4 Se and 2 I, Bi shares edges with 4 Bi and 2 Sn, and corners with 2 Sn. Through its 4 Se, Sn shares edges with 2 Bi and 2 Sn, and corners with 2 Bi and 2 Sn (Sn–Se–Sn 97°).", "The strongest bonds, judged by their lengths, form layers, and the shortest contact between those is Sn–I at 3.79 Å.", "The formation energy is relative to rhombohedral Bi, grey Sn, trigonal Se and solid I₂.", "No moments survive from a start with parallel spins.", "The band gap is indirect, from a point near k = (0.48, 0.06, −0.45) to a point near k = (0.21, 0.01, −0.45). At their nearest, the two edges' k-points lie 0.21 Å⁻¹ apart. The least direct gap lies at a point near k = (0.33, 0, −0.56). Here k is in the reciprocal axes of the conventional cell."]}, "run_times": {"relaxation_and_ground_state": ["The learned potential PET-MAD, first guess at the structure, which DFT may not use (10 atoms): 13 s on 4 vCPUs (Intel Xeon).", "r²SCAN+rVV10 single point, 2 runs (10 atoms): 12 s (18 k-points) and 19 s (30 k-points, spin-polarised) on 4 vCPUs (Intel Xeon).", "r²SCAN+rVV10 relaxation, 3 runs (10 atoms): from 11 s (120 k-points, 7 steps) to 29 s (30 k-points, 12 steps) on 16 vCPUs, summing to 55 s.", "r²SCAN+rVV10 single point with band energies, 4 runs (10 atoms, 30 k-points): from 15 s (bands at 81 k-points) to 21 s (bands at 85 k-points) on 16 vCPUs (Intel Xeon), summing to 69 s.", "r²SCAN+rVV10 single point with band energies (10 atoms, 30 k-points, bands at 15 k-points): 24 s on 4 vCPUs (Intel Xeon).", "r²SCAN+rVV10+SOC single point with band energies, 2 runs (10 atoms, 18 k-points): 8 s (bands at 16 k-points) and 22 s (with a search for the band edges over many further k-points) on 16 vCPUs.", "Together these used 46 vCPU-minutes."]}}